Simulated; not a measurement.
{"step": "SiHCl3* → SiHCl2* + Cl*", "covered_by": "PF3*, 2 in the cell, or 1.7 a nm²", "face": "NiSi₂(111)", "about": "Part of a network of reactions for the thermal atomic layer deposition of NiSi2 on itself. The slab was cut from the crystal at rev-vdW-DF2's lattice (a = 5.437 Å), and is 10.9 Å thick, with its lowest 50% of atoms held and Si outermost. In rev-vdW-DF2 it had the lowest surface energy of 18 endings of 9 low-index faces that aren't polar, each in its smallest cell, at chemical potentials midway between those of the film's equilibria with its two neighbouring solids. In rev-vdW-DF2's tests of this slab with Cl, CO and an adatom, a finer k-mesh than the energies' moved an energy of adsorption by up to 0.02 eV (2.5%), a wider cell (where the site was the same) by 0.009 eV (1.1%), and more held layers by 0.01 eV (1.2%), where the percentages are of those energies' mean size.", "method": "Plane-wave PAW DFT in our DFT code. rev-vdW-DF2 made the structures and vibrations, from starts that learned potentials proposed, and r²SCAN+rVV10, optB88-vdW and RPBE are single points on those structures. optB88-vdW is close kin to rev-vdW-DF2, so their agreement shows little. RPBE has no dispersion, so it binds large fragments too weakly, to the slab and to each other. A star marks what is adsorbed. Energies are electronic, with no zero-point energy unless they say so. PET-MAD ran with D3 dispersion. The slab is Ni36Si72, with its lowest 54 atoms held, in a cell of 1.15 nm² by 30 Å, with a dipole correction. Its k-mesh is 2×2 shifted for structures and 3×3 shifted for energies, which are extrapolated from a Gaussian smearing of 0.2 eV. Each energy had a search for lower electronic states. rev-vdW-DF2's also tested for a magnet, and the other methods have spin only where it found one. In a bond or a structure the slab's atoms are marked (s) and the layer's (l), and z is from the slab's highest atom under the layer alone. Atoms count as bonded within 1.22 times the sum of their covalent radii plus 0.1 Å, and hollows of different stacking aren't told apart. Wavenumbers are with the slab held still, so by the reduced mass the stretch of a bond to one of its atoms is too low, by up to about half where that atom is much the lighter. The layer is held still too, so the stretch of a heavy atom's bond to one of its light atoms can be several times too low. The layer's copies are spectators, and whatever the equation names is added to them. Every structure has that same count, which stay whole on the slab but are arranged anew, and its energy is taken against the layer alone, as its own search arranged it, which needn't be the lowest way. What is added can squeeze the spectators into the rest of a small cell, which can cost more than on a wide face at this coverage. Only a metal atom that is added, bare or in a complex, may bond to spectators, and not if one of its ligands is their like. Any other bond to one counts as another species, and so as another step. Whether such a layer would form, or last at a process's temperature, isn't tested here. Each reactant and product is at its lowest found, in a cell of its own with the whole layer. But SiHCl3* was sought by landing the free molecule, so a lower form may lie behind a barrier. A path may pass through such a form, and the values still count from the given one.", "the_layer_alone_in_rev-vdW-DF2": {"copies_by_their_bonds": {"P to 1 Si": 2}}, "search": "The learned potential PET-MAD began 18 scans and 40 guesses with the bonds half made, tried tops in 112 further arrangements of the spectators, and refined the lowest. DFT tried 1 of its lowest paths, and a lower one may exist. Moves between sites, of the spectators too, are taken to be faster than the step.", "known_errors": ["Against 15 barriers of small molecules on Ru, Rh, Ir and NiAl, derived from measurements (three are those of functionals that match molecular beams, one of them RPBE), the mean absolute error was 0.41 eV (46% of the mean size) in rev-vdW-DF2, 0.50 (55%) in r²SCAN+rVV10, 0.35 (39%) in optB88-vdW and 0.16 (18%) in RPBE. On average rev-vdW-DF2 put the 7 from the gas 0.56 eV (77%) too low, the 5 splittings on the surface 0.29 eV (31%) too low and the 3 recombinations 0.28 eV (22%) too high. In rev-vdW-DF2, 29 differences between them of over 0.2 eV (0.87 on average) were 58% off, and 86% had the right sign. So rev-vdW-DF2 missed our pass mark (0.2 eV and 25%, with differences under 50% off and 85% right in sign). RPBE met it. Trends between faces are barely tested. No measured case had a halogen, a precursor or a large ligand, or was on Mo or a silicide.", "That check is of clean faces. Among spectators only two values were checked, water's binding among O on Ru and CO's barrier to burning among O on Rh (with 0.44 of a layer, against the measured 0.5), and the mean absolute error was 0.18 eV (20% of the mean size) in rev-vdW-DF2, 0.33 (37%) in r²SCAN+rVV10, 0.18 (21%) in optB88-vdW and 0.27 (30%) in RPBE. These are too few for a pass.", "A lower arrangement may exist. A fragment that is no step's reactant has seldom had such a start.", "Of 161 random states and tops on covered faces, a search twice as long from another seed found one lower by over 0.1 eV for 29 (18%), by 1.12 eV at most, and only a higher one for 25. It found one for 1 of the 2 that had none.", "In 14 random cases with no spin in the narrower cells, VASP's r²SCAN+rVV10 gave the saddles' heights over their two ends within 0.008 eV of this program's on average (1.0% of their mean size), and 0.04 eV at worst."], "outcome": "The top is a saddle that was converged on DFT's forces, with a negative curvature along its mode. DFT relaxations from its two sides gave the structures before and after it. Those could stop at 0.05 eV/Å, so either may be a shelf and no true minimum. It's the highest point of a path of several stages, not all of which DFT followed. The reactants are still whole on both sides of this saddle, so it only changes how they're bound. ", "top_above_the_reactants_eV": {"covered": {"rev-vdW-DF2": 0.46, "r²SCAN+rVV10": 0.57, "optB88-vdW": 0.45, "RPBE": 0.75, "range": "0.30 eV, 54% of their mean size (0.12 eV without RPBE)"}, "clean": {"rev-vdW-DF2": 0.49, "r²SCAN+rVV10": 0.64, "optB88-vdW": 0.49, "RPBE": 0.87}}, "top_above_the_free_molecule_eV": {"covered": {"rev-vdW-DF2": 0.02, "r²SCAN+rVV10": 0.14, "optB88-vdW": -0.14, "RPBE": 0.97, "range": "1.11 eV, 350% of their mean size (0.28 eV without RPBE)", "signs": "differ"}, "clean": {"rev-vdW-DF2": 0.1, "r²SCAN+rVV10": 0.23, "optB88-vdW": -0.01, "RPBE": 1.1}}, "top_above_the_products_eV": {"covered": {"rev-vdW-DF2": 1.55, "r²SCAN+rVV10": 1.77, "optB88-vdW": 1.55, "RPBE": 1.72, "range": "0.22 eV, 13% of their mean size (0.22 eV without RPBE)"}, "clean": {"rev-vdW-DF2": 1.4, "r²SCAN+rVV10": 1.67, "optB88-vdW": 1.39, "RPBE": 1.61}}, "reaction_energy_eV": {"covered": {"rev-vdW-DF2": -1.09, "r²SCAN+rVV10": -1.2, "optB88-vdW": -1.09, "RPBE": -0.97, "range": "0.23 eV, 21% of their mean size (0.11 eV without RPBE)", "signs": "agree"}, "clean": {"rev-vdW-DF2": -0.91, "r²SCAN+rVV10": -1.03, "optB88-vdW": -0.9, "RPBE": -0.74}}, "rise_of_the_top_from_the_clean_face_eV": {"rev-vdW-DF2": -0.08, "r²SCAN+rVV10": -0.09, "optB88-vdW": -0.13, "RPBE": -0.13, "range": "0.05 eV, 47% of their mean size (0.05 eV without RPBE)", "signs": "agree"}, "rates": {"about": "By transition-state theory, at kT/h over the highest in free energy of the top and the two sides, with no tunnelling, diffusion or count of equivalent paths. Where two fragments meet, a constant is per site, and is to be multiplied by both coverages. The adsorbate's atoms vibrate harmonically on a rigid slab, with imaginary modes and those under 50 cm⁻¹ raised to that, which understates the entropy of what is loosely bound. They leave out the layer's own vibrations and the entropy of its arrangements.", "°C": [200, 300, 400], "forward": {"rev-vdW-DF2_zero_point_change_to_the_top_eV": -0.02, "rev-vdW-DF2_prefactor_over_the_top_at_300_°C_per_s": "1.7e+12", "log10_rate_constant_per_s": {"rev-vdW-DF2": [7.5, 8.4, 9.0], "r²SCAN+rVV10": [6.3, 7.4, 8.1], "optB88-vdW": [7.6, 8.4, 9.0], "RPBE": [4.5, 5.8, 6.8], "range": [3.1, 2.6, 2.2], "range_without_RPBE": [1.3, 1.0, 0.9]}}, "backward": {"rev-vdW-DF2_zero_point_change_to_the_top_eV": 0.01, "rev-vdW-DF2_prefactor_over_the_top_at_300_°C_per_s": "3.5e+12", "log10_rate_constant_per_s": {"rev-vdW-DF2": [-4.0, -1.1, 0.9], "r²SCAN+rVV10": [-6.4, -3.1, -0.7], "optB88-vdW": [-4.0, -1.1, 0.9], "RPBE": [-5.8, -2.6, -0.3], "range": [2.4, 2.0, 1.6], "range_without_RPBE": [2.4, 2.0, 1.6]}}, "from_the_gas": {"about": "Of an ideal gas that is trapped at every collision, and then either leaves or takes this step, on 15 sites a nm². It assumes a free way to where the path begins, which may be a ready hole in the layer, so the real chance may be orders of magnitude lower.", "collisions_per_site_and_s_at_10_Pa": [6900.0, 6300.0, 5800.0], "log10_chance_per_collision_if_the_way_in_is_free": {"rev-vdW-DF2": [-4.3, -4.1, -3.9], "r²SCAN+rVV10": [-5.6, -5.1, -4.8], "optB88-vdW": [-2.6, -2.7, -2.7], "RPBE": [-14.4, -12.4, -11.0], "range": [11.8, 9.7, 8.3], "range_without_RPBE": [3.0, 2.4, 2.1]}}}, "in_rev-vdW-DF2": {"apart": {"SiHCl3*": "it lies clear of the slab", "Cl*": "Cl to 1 Si", "SiHCl2*": "Si to 1 Si"}, "along_the_path": {"before": {"eV_against_the_top_on_the_structures_mesh": -0.5, "parting_Si2–Cl4_Å": 2.05, "bonded": "it lies clear of the slab"}, "top": {"eV_against_the_top_on_the_structures_mesh": 0.0, "parting_Si2–Cl4_Å": 2.12, "bonded": "Si to 1 Si"}, "after": {"eV_against_the_top_on_the_structures_mesh": -0.07, "parting_Si2–Cl4_Å": 2.2, "bonded": "Si to 1 Si"}}, "at_the_top": {"bonds_to_the_slab_Å": {"Si2–Si(s)": [2.83]}, "own_bonds_Å": {"Cl1–Si2": 2.12, "Si2–H3": 1.48, "Si2–Cl4": 2.12, "Si2–Cl5": 2.12}, "bader_charge_e": -0.33, "bader_charges_e": {"Cl1": -0.74, "Si2": 2.52, "H3": -0.63, "Cl4": -0.74, "Cl5": -0.74}, "work_function_eV": {"the_layer_alone": 4.33, "with_it": 4.82}, "wavenumbers_cm-1": "121i 35 41 42 81 81 128 128 134 349 486 487 853 855 2169", "to_the_nearest_spectators_Å": ["Cl4–F(l) 4.46", "Cl1–P(l) 4.56"], "structure_Å": "Cl1 0.00 0.00 2.72; Si2 0.00 -2.10 2.95; H3 0.00 -2.11 4.43; Cl4 1.83 -3.15 2.71; Cl5 -1.82 -3.15 2.71; Si(s) 0.00 -2.11 0.12; F(l) 4.52 0.39 2.95; P(l) -0.01 4.53 2.27"}}, "notes": ["The two faces' tops are bound in unlike ways, so their difference includes a change of path.", "In RPBE the reactant lies above the free molecule at this structure, so barriers and rates from that state mean little there."], "doubts": ["Some of these results are doubtful; see the notes after them."], "notes_on_the_results": {"doubts": ["In rev-vdW-DF2 2 of 4 starts of Cl* didn't stay as they were. The lowest of those bonded to a spectator, or changed or pushed off one, 0.32 eV below the given state, which may be short-lived.", "In rev-vdW-DF2 2 of 5 starts of SiHCl2* didn't stay as they were. The lowest of those bonded to a spectator, or changed or pushed off one, 0.29 eV below the given state, which may be short-lived."]}, "run_times": ["a search for a fragment's layers with the learned potential PET-MAD (144 atoms): 3,262 s on 16 vCPUs (AMD EPYC).", "anneals by molecular dynamics, and relaxations with a learned potential, and not DFT (116 atoms): 118 s on one shared H100.", "relaxations with a learned potential, and not DFT (116 atoms): 2 s on one shared H100.", "rev-vdW-DF2 relaxation of a slab in our DFT code, 4 runs (116 atoms): 98 to 170 s each on 16 vCPUs (AMD EPYC).", "rev-vdW-DF2 single point on a slab in our DFT code, with a search for lower electronic states, 4 runs (116 to 121 atoms): 29 to 1,167 s each on 16 vCPUs (AMD EPYC, Intel Xeon).", "a search for a fragment's poses with the learned potential PET-MAD (113 atoms): 843 s on 16 vCPUs (Intel Xeon).", "a search for a step's saddles with the learned potential PET-MAD, 2 runs (113 to 121 atoms): 2,363 to 4,128 s each on 16 vCPUs (AMD EPYC, Intel Xeon).", "a search for a fragment's poses among spectators with the learned potential PET-MAD (121 atoms): 703 s on 16 vCPUs (Intel Xeon).", "rev-vdW-DF2 search for a saddle and its ends in our DFT code, with the learned potential PET-MAD choosing the steps (121 atoms): 14,161 s on 16 vCPUs (Intel Xeon).", "r²SCAN+rVV10 single point on a slab in our DFT code, with a search for lower electronic states, 2 runs (116 to 121 atoms): 179 to 346 s each on 16 vCPUs (AMD EPYC, Intel Xeon).", "optB88-vdW single point on a slab in our DFT code, with a search for lower electronic states, 2 runs (116 to 121 atoms): 109 to 217 s each on 16 vCPUs (Intel Xeon).", "RPBE single point on a slab in our DFT code, with a search for lower electronic states, 2 runs (116 to 121 atoms): 80 to 116 s each on 16 vCPUs (Intel Xeon).", "rev-vdW-DF2 force constants of an adsorbate by finite differences in our DFT code (121 atoms): 951 s on 16 vCPUs (Intel Xeon)."]}